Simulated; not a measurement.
{"formula": "Sc4CoCu2Al", "space_group": "R-3m", "property": "Bader charges", "method": {"name": "r²SCAN, with Bader's analysis of the density", "program": "our DFT code", "known_error": "In our tests on over 100 crystals, our DFT code's and VASP's mean charges of an element differed by 0.01 e in the median, and by about 0.3 e at most, in perchlorates, where our DFT code's match a calculation with all the electrons."}, "notes": ["A Bader charge is not an oxidation state: in a salt it's usually smaller, and in an alloy it also counts how the atoms share the space.", "Our own script averages the atoms' charges, and gives any maximum of the density on a bond between two like atoms of a non-metal or metalloid to those atoms.", "Electrons between the atoms, as in an electride, count as an atom's unless the density has a maximum there.", "The remaining notes are on the crystal's structure and ground state.", "r²SCAN puts the magnetic metals Cr, Fe and Co too low in energy beside many of their compounds, so one that has been made can seem unstable, most of all where that element is among its competing phases.", "r²SCAN can give a metal moments that are too large, or that the real one lacks, and can choose the wrong order."], "values": {"mean_charges_e": {"Sc": 1.43, "Co": -1.81, "Cu": -1.4, "Al": -1.11}, "mean_basin_volumes_Å3": {"Sc": 11.7, "Co": 23.6, "Cu": 21.8, "Al": 24.0}}, "structure": {"cell": {"a": 4.602, "c": 22.56}, "sites": [["Sc", "6c", 0, 0, 0.1172], ["Sc", "6c", 0, 0, 0.3689], ["Co", "3a", 0, 0, 0], ["Cu", "6c", 0, 0, 0.2434], ["Al", "3b", 0, 0, 0.5]], "relaxed_in": "r²SCAN", "starting_structure": "a calculated one from the Alexandria database"}, "ground_state": {"method": "r²SCAN", "program": "our DFT code", "energy_above_hull_meV_per_atom": 38, "magnetic_order": "ferrimagnetic"}, "run_times": {"this_property": ["Our DFT code, r²SCAN single point with Bader charges (8 atoms, 1,024 k-points, spin-polarised): 34 s on 16 vCPUs (AMD EPYC)."]}}